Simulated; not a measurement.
{"formula": "MnSi", "space_group": "P2_13", "property": "relaxed structure and ground state", "method": {"name": "vdW-DF3-opt2", "program": "VASP 6.6.1", "in_general": "The crystal is relaxed with density functional theory in VASP, a plane-wave PAW code, using vdW-DF3-opt2, a nonlocal van der Waals functional, with spin. DFT starts from a learned potential's guess (PET-MAD or PET-OMat) where that lies near the starting structure, and from the starting structure too where the guess goes far. A few collinear magnetic orders are tried wherever a moment survives, and the relaxation keeps the starting symmetry unless such an order lowers it. All this is at 0 K, for perfectly ordered crystals, without zero-point energy, spin–orbit coupling or a Hubbard U. VASP gives the energies, forces and stresses, and our own optimiser moves the atoms and the cell, with the stress corrected for the finite cutoff.", "caveats": ["This functional's exchange is a GGA's, which makes a magnetic insulator's gap far too narrow, or closes it. In our test rev-vdW-DF2 gave NiCl₂ 1.0 eV, where HSE06 gave 4.2."]}, "notes": ["This functional's exchange is a GGA's, which makes a magnetic insulator's gap far too narrow, or closes it. In our test rev-vdW-DF2 gave NiCl₂ 1.0 eV, where HSE06 gave 4.2."], "values": {"volume_Å3_per_atom": 11.38, "density_g_per_cm3": 6.05, "formation_energy_eV_per_atom": -0.468, "band_gap_eV": 0.0, "magnetic_order": "ferromagnetic", "net_spin_moment_μB_per_formula_unit": 0.94, "largest_atomic_spin_moment_μB": 0.94}, "structure": {"cell": {"a": 4.499}, "sites": [["Mn", "4a", 0.1135, 0.1135, 0.1135], ["Si", "4a", 0.405, 0.405, 0.405]], "relaxed_in": "vdW-DF3-opt2", "starting_structure": "a measured one from the Crystallography Open Database", "before_relaxation": {"space_group": "P2_13", "cell": {"a": 4.556}, "sites": [["Mn", "4a", 0.1119, 0.1119, 0.1119], ["Si", "4a", 0.4038, 0.4038, 0.4038]]}}, "measured": ["Measured at an unlisted temperature: a = 4.556 Å (Jørgensen and Rasmussen, Powder Diffraction, 1991; COD 9013972). The relaxed volume is 3.7% smaller. In the measured cell, the relaxed fractional coordinates put every atom within 0.02 Å of its measured place."], "notes_on_the_results": {"notes": ["Relaxed MnSi: space group P2_13, 8 atoms in the primitive cell, 11.38 Å³ per atom, 6.05 g/cm³", "Neighbours: Mn has 7 Si (1 at 2.27, 3 at 2.36 and 3 at 2.52 Å) and 6 Mn at 2.76 Å. Si has 7 Mn (1 at 2.27, 3 at 2.36 and 3 at 2.52 Å). The shortest Si–Si distance is 2.78 Å.", "Formation energy: −0.468 eV per atom, from antiferromagnetic fcc Mn (space group Fm-3m, not its usual form) and Si (space group Fd-3m).", "Magnetism: ferromagnetic, with a net moment of 0.94 μB per formula unit (μ₀M = 0.481 T). The moments within atomic spheres, whose radii are about 0.4 of each atom's shortest bond and so grow with it, are Mn 0.94, Si −0.03 μB.", "This is the lowest state found from 14 collinear starts. On the structure relaxed from parallel spins, rougher runs with fewer k-points give the states these energies in meV per Mn, by the share of Mn–Mn pairs that are opposed: parallel, 0; 1/3 at 2.76 Å, 2/3 at 4.10 Å and 2/3 at 4.32 Å, +25; 1/3 at 2.76 Å, 1/3 at 4.10 Å and 2/3 at 4.32 Å (0.4 to 1.0 μB on Mn), +28; 1/3 at 2.76 Å, 2/3 at 4.10 Å and 1/3 at 4.32 Å (0.5 to 0.9 μB on Mn), +29. With each relaxed and with the full k-points, the best other state lies 22 meV per Mn higher. The list leaves out further states, from +29 up.", "Band gap (vdW-DF3-opt2): none, so it is a metal. The density of states at the Fermi level, averaged over about 0.1 eV, is 0.66 per eV per atom. Its spin polarisation is 42%, in favour of the minority spin. It isn't a half-metal: the majority spin has a gap of 0.25 eV, but the Fermi level lies 0.05 eV below it."]}, "run_times": {"this_calculation": ["VASP, vdW-DF3-opt2 single point, 11 runs (8 atoms): from 15 s (250 k-points, light settings) to 2.0 min (250 k-points, spin-polarised, light settings) on 16 vCPUs, summing to 12 min.", "VASP, vdW-DF3-opt2 single point, 11 runs (16 atoms, spin-polarised): from 2.2 min (5×5×5 k-mesh, light settings) to 7.0 min (432 k-points) on 32 vCPUs, summing to 39 min.", "The learned potential PET-OMat, finite-difference Hessian to precondition DFT's relaxation, 4 runs: from 9 s (8 atoms) to 12 s (16 atoms) on 4 vCPUs, summing to 43 s.", "VASP, vdW-DF3-opt2 relaxation, 2 runs (8 atoms, 250 k-points, spin-polarised): 2.3 min (3 steps) and 5.2 min (6 steps) on 16 vCPUs.", "VASP, vdW-DF3-opt2 relaxation, 2 runs (16 atoms, spin-polarised, 3 steps): 6.7 min (5×5×5 k-mesh) and 9.9 min (120 k-points) on 32 vCPUs (AMD EPYC).", "VASP, vdW-DF3-opt2 single point with band energies (8 atoms, 864 k-points, bands at 141 k-points, spin-polarised): 6.4 min on 16 vCPUs (AMD EPYC).", "Together these used 37 vCPU-hours."]}}